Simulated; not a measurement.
{"series": "AlN with 8 Be on cation sites and 8 X on cation sites, in a cell of 48 formula units, stress-free", "what_changes": "the element X", "about": "These values are gathered from the members' own records, and the series may have further members that aren't given here. A pair of members is compared in the methods that have both. The methods disagree on it if two put it in opposite orders, each by more than any stated margin, and it's otherwise too close to tell if one is within that margin. Signs are counted likewise. A percentage is null where the mean size is within the margin. Agreement between methods doesn't show that they're right.", "quantities": [{"quantity": "the rock salt phase's energy over the wurtzite phase's, in meV per formula unit", "methods_and_checks": ["DFT, from structures that the learned potential PET-MAD proposed. Each semilocal functional has its own relaxations, and any other method is a single point on those of r²SCAN+rVV10. Rock salt's cations are always quasi-random. The nearest checks against measurements follow, for r²SCAN+rVV10. The dopant's share past which rock salt is lower than wurtzite, against where it first appears in films: 33% off on 4 values (mark 25%). This missed our marks. It's 49% against 35 to 40% in AlScN, 37% against 58% in ZnMgO, and 19% against 30% in AlCrN."], "members": [{"member": "Ti", "r²SCAN+rVV10": 222.8, "r²SCAN": 261.0, "PBEsol": 141.3, "LDA": 123.4, "HSE06": 221.2}, {"member": "Zr", "r²SCAN+rVV10": 241.6, "r²SCAN": 276.4, "PBEsol": 160.9, "LDA": 150.1, "HSE06": 233.2}, {"member": "Hf", "r²SCAN+rVV10": 225.0, "r²SCAN": 261.4, "PBEsol": 149.5, "LDA": 138.8, "HSE06": 219.9}, {"member": "Si", "r²SCAN+rVV10": 464.7, "r²SCAN": 502.2, "PBEsol": 354.1, "LDA": 343.8, "HSE06": 448.4}, {"member": "Ge", "r²SCAN+rVV10": 494.2, "r²SCAN": 531.9, "PBEsol": 401.7, "LDA": 395.1, "HSE06": 493.6}, {"member": "Sn", "r²SCAN+rVV10": 419.3, "r²SCAN": 454.9, "PBEsol": 350.6, "LDA": 345.2, "HSE06": 424.5}], "agreement": {"margin": 2.0, "all methods": {"on_each_member's_sign": {"agree": 6, "disagree": 0}, "on_each_pair's_order": {"agree": 13, "disagree": 0, "too_close_to_tell": 2}}, "r²SCAN against r²SCAN+rVV10": {"on_each_member's_sign": {"agree": 6, "disagree": 0}, "on_each_pair's_order": {"agree": 14, "disagree": 0, "too_close_to_tell": 1}, "mean_difference": 36.7, "mean_absolute_difference_as_percent_of_the_mean_size": 10.7, "mean_absolute_difference_in_changes_between_members_as_percent_of_their_mean_size": 1.1}, "PBEsol against r²SCAN+rVV10": {"on_each_member's_sign": {"agree": 6, "disagree": 0}, "on_each_pair's_order": {"agree": 15, "disagree": 0}, "mean_difference": -84.9, "mean_absolute_difference_as_percent_of_the_mean_size": 24.6, "mean_absolute_difference_in_changes_between_members_as_percent_of_their_mean_size": 11.6}, "LDA against r²SCAN+rVV10": {"on_each_member's_sign": {"agree": 6, "disagree": 0}, "on_each_pair's_order": {"agree": 14, "disagree": 0, "too_close_to_tell": 1}, "mean_difference": -95.2, "mean_absolute_difference_as_percent_of_the_mean_size": 27.6, "mean_absolute_difference_in_changes_between_members_as_percent_of_their_mean_size": 12.5}, "HSE06 against r²SCAN+rVV10": {"on_each_member's_sign": {"agree": 6, "disagree": 0}, "on_each_pair's_order": {"agree": 14, "disagree": 0, "too_close_to_tell": 1}, "mean_difference": -4.47, "mean_absolute_difference_as_percent_of_the_mean_size": 1.8, "mean_absolute_difference_in_changes_between_members_as_percent_of_their_mean_size": 6.0}}}, {"quantity": "the wurtzite phase's gap, in eV", "methods_and_checks": ["DFT, from structures that the learned potential PET-MAD proposed. Each semilocal functional has its own relaxations, and any other method is a single point on those of r²SCAN+rVV10. The gap counts a defect's level. The nearest checks against measurements follow. The HSE06 gap, against AlScN, AlBN, AlYN and ZnMgO films: 12% off on 13 values (mark 10%); the changes are 39% off; 7 of 8 go the right way. This missed our marks."], "members": [{"member": "Ti", "r²SCAN+rVV10": 2.15, "r²SCAN": 2.16, "PBEsol": 1.84, "LDA": 1.81, "HSE06": 3.04}, {"member": "Zr", "r²SCAN+rVV10": 2.56, "r²SCAN": 2.6, "PBEsol": 2.16, "LDA": 2.09, "HSE06": 3.36}, {"member": "Hf", "r²SCAN+rVV10": 2.91, "r²SCAN": 2.94, "PBEsol": 2.46, "LDA": 2.39, "HSE06": 3.68}, {"member": "Si", "r²SCAN+rVV10": 4.41, "r²SCAN": 4.42, "PBEsol": 3.68, "LDA": 3.84, "HSE06": 5.2}, {"member": "Ge", "r²SCAN+rVV10": 3.45, "r²SCAN": 3.45, "PBEsol": 2.83, "LDA": 3.03, "HSE06": 4.33}, {"member": "Sn", "r²SCAN+rVV10": 2.38, "r²SCAN": 2.39, "PBEsol": 1.87, "LDA": 1.99, "HSE06": 3.2}], "agreement": {"margin": 0.03, "all methods": {"on_each_member's_sign": {"agree": 6, "disagree": 0}, "on_each_pair's_order": {"agree": 14, "disagree": 0, "too_close_to_tell": 1}}, "r²SCAN against r²SCAN+rVV10": {"on_each_member's_sign": {"agree": 6, "disagree": 0}, "on_each_pair's_order": {"agree": 15, "disagree": 0}, "mean_difference": 0.0167, "mean_absolute_difference_as_percent_of_the_mean_size": 0.6, "mean_absolute_difference_in_changes_between_members_as_percent_of_their_mean_size": 1.7}, "PBEsol against r²SCAN+rVV10": {"on_each_member's_sign": {"agree": 6, "disagree": 0}, "on_each_pair's_order": {"agree": 14, "disagree": 0, "too_close_to_tell": 1}, "mean_difference": -0.503, "mean_absolute_difference_as_percent_of_the_mean_size": 16.9, "mean_absolute_difference_in_changes_between_members_as_percent_of_their_mean_size": 19.0}, "LDA against r²SCAN+rVV10": {"on_each_member's_sign": {"agree": 6, "disagree": 0}, "on_each_pair's_order": {"agree": 15, "disagree": 0}, "mean_difference": -0.452, "mean_absolute_difference_as_percent_of_the_mean_size": 15.2, "mean_absolute_difference_in_changes_between_members_as_percent_of_their_mean_size": 10.7}, "HSE06 against r²SCAN+rVV10": {"on_each_member's_sign": {"agree": 6, "disagree": 0}, "on_each_pair's_order": {"agree": 15, "disagree": 0}, "mean_difference": 0.825, "mean_absolute_difference_as_percent_of_the_mean_size": 27.7, "mean_absolute_difference_in_changes_between_members_as_percent_of_their_mean_size": 6.0}}}, {"quantity": "the barrier to uniform reversal by the layered hexagonal structure, in meV per formula unit", "methods_and_checks": ["DFT, from structures that the learned potential PET-MAD proposed. Each semilocal functional has its own relaxations, and any other method is a single point on those of r²SCAN+rVV10. A barrier is its top over the starting state, so it leaves out the larger climb from any lower structure on the way. Barriers have no measured values. The nearest checks against measurements follow, for r²SCAN+rVV10. The steepest slope of a uniform reversal's energy against its polarisation, in stress-free cells, against alloy films' coercive fields: 4.0 times as large on 9 values (mark 50%). This missed our marks. In clamped AlScN it's 6 times. Films switch by nuclei and moving walls. That slope's relative changes, against those of coercive fields: the changes are 39% off; 12 of 14 go the right way. This met our marks."], "members": [{"member": "Ti", "r²SCAN+rVV10": 136.6, "r²SCAN": 145.4, "PBEsol": 104.2, "LDA": 98.7, "HSE06": 136.8}, {"member": "Zr", "r²SCAN+rVV10": 169.6, "r²SCAN": 176.2, "PBEsol": 136.2, "LDA": 136.8, "HSE06": 163.7}, {"member": "Hf", "r²SCAN+rVV10": 163.1, "r²SCAN": 170.3, "PBEsol": 132.3, "LDA": 132.1, "HSE06": 160.5}, {"member": "Si", "r²SCAN+rVV10": 307.4, "r²SCAN": 315.3, "PBEsol": 267.2, "LDA": 268.2, "HSE06": 302.7}, {"member": "Ge", "r²SCAN+rVV10": 325.9, "r²SCAN": 333.3, "PBEsol": 291.0, "LDA": 295.3, "HSE06": 323.5}, {"member": "Sn", "r²SCAN+rVV10": 291.4, "r²SCAN": 297.4, "PBEsol": 265.3, "LDA": 270.5, "HSE06": 290.6}], "agreement": {"margin": 2.0, "all methods": {"on_each_member's_sign": {"agree": 6, "disagree": 0}, "on_each_pair's_order": {"agree": 14, "disagree": 1}}, "r²SCAN against r²SCAN+rVV10": {"on_each_member's_sign": {"agree": 6, "disagree": 0}, "on_each_pair's_order": {"agree": 15, "disagree": 0}, "mean_difference": 7.32, "mean_absolute_difference_as_percent_of_the_mean_size": 3.1, "mean_absolute_difference_in_changes_between_members_as_percent_of_their_mean_size": 1.2}, "PBEsol against r²SCAN+rVV10": {"on_each_member's_sign": {"agree": 6, "disagree": 0}, "on_each_pair's_order": {"agree": 14, "disagree": 0, "too_close_to_tell": 1}, "mean_difference": -33.0, "mean_absolute_difference_as_percent_of_the_mean_size": 14.2, "mean_absolute_difference_in_changes_between_members_as_percent_of_their_mean_size": 5.6}, "LDA against r²SCAN+rVV10": {"on_each_member's_sign": {"agree": 6, "disagree": 0}, "on_each_pair's_order": {"agree": 14, "disagree": 1}, "mean_difference": -32.1, "mean_absolute_difference_as_percent_of_the_mean_size": 13.8, "mean_absolute_difference_in_changes_between_members_as_percent_of_their_mean_size": 7.7}, "HSE06 against r²SCAN+rVV10": {"on_each_member's_sign": {"agree": 6, "disagree": 0}, "on_each_pair's_order": {"agree": 15, "disagree": 0}, "mean_difference": -2.7, "mean_absolute_difference_as_percent_of_the_mean_size": 1.2, "mean_absolute_difference_in_changes_between_members_as_percent_of_their_mean_size": 2.8}}}, {"quantity": "the barrier on the lowest free path found, in meV per formula unit", "methods_and_checks": ["DFT, from structures that the learned potential PET-MAD proposed. Each semilocal functional has its own relaxations, and any other method is a single point on those of r²SCAN+rVV10. A barrier is its top over the starting state, so it leaves out the larger climb from any lower structure on the way. On a free path the rows of atoms needn't reverse in step, so its barrier depends on the cell's size. The main method is r²SCAN+rVV10. The other methods have only the saddle that is highest in the main one. Barriers have no measured values. The nearest checks against measurements follow, for r²SCAN+rVV10. The steepest slope of a uniform reversal's energy against its polarisation, in stress-free cells, against alloy films' coercive fields: 4.0 times as large on 9 values (mark 50%). This missed our marks. In clamped AlScN it's 6 times. Films switch by nuclei and moving walls. That slope's relative changes, against those of coercive fields: the changes are 39% off; 12 of 14 go the right way. This met our marks."]}, {"quantity": "the polarisation that reverses by the layered hexagonal structure, in μC/cm²", "methods_and_checks": ["DFT, from structures that the learned potential PET-MAD proposed. Each semilocal functional has its own relaxations, and any other method is a single point on those of r²SCAN+rVV10. The nearest checks against measurements follow, for r²SCAN+rVV10. The polarisation, against the remanent one of AlScN, AlBN, AlYN, AlGdN, GaScN and ZnMgO films: 7% off on 15 values (mark 10%); the changes are 37% off; 6 of 6 go the right way. This met our marks."], "members": [{"member": "Ti", "r²SCAN+rVV10": 129.0, "r²SCAN": 129.2, "PBEsol": 127.3, "LDA": 128.4}, {"member": "Zr", "r²SCAN+rVV10": 118.4, "r²SCAN": 118.6, "PBEsol": 116.5, "LDA": 117.8}, {"member": "Hf", "r²SCAN+rVV10": 119.5, "r²SCAN": 119.7, "PBEsol": 117.8, "LDA": 119.2}, {"member": "Si", "r²SCAN+rVV10": 142.2, "r²SCAN": 141.9, "PBEsol": 141.2, "LDA": 143.5}, {"member": "Ge", "r²SCAN+rVV10": 140.5, "r²SCAN": 140.1, "PBEsol": 139.6, "LDA": 142.0}, {"member": "Sn", "r²SCAN+rVV10": 133.6, "r²SCAN": 133.3, "PBEsol": 133.2, "LDA": 135.4}], "agreement": {"margin": 0.3, "all methods": {"on_each_member's_sign": {"agree": 6, "disagree": 0}, "on_each_pair's_order": {"agree": 15, "disagree": 0}}, "r²SCAN against r²SCAN+rVV10": {"on_each_member's_sign": {"agree": 6, "disagree": 0}, "on_each_pair's_order": {"agree": 15, "disagree": 0}, "mean_difference": -0.0667, "mean_absolute_difference_as_percent_of_the_mean_size": 0.2, "mean_absolute_difference_in_changes_between_members_as_percent_of_their_mean_size": 2.7}, "PBEsol against r²SCAN+rVV10": {"on_each_member's_sign": {"agree": 6, "disagree": 0}, "on_each_pair's_order": {"agree": 15, "disagree": 0}, "mean_difference": -1.27, "mean_absolute_difference_as_percent_of_the_mean_size": 1.0, "mean_absolute_difference_in_changes_between_members_as_percent_of_their_mean_size": 5.7}, "LDA against r²SCAN+rVV10": {"on_each_member's_sign": {"agree": 6, "disagree": 0}, "on_each_pair's_order": {"agree": 15, "disagree": 0}, "mean_difference": 0.517, "mean_absolute_difference_as_percent_of_the_mean_size": 0.8, "mean_absolute_difference_in_changes_between_members_as_percent_of_their_mean_size": 10.7}}}]}